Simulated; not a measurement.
{"step": "RhCl(CO)2* → Rh(CO)2* + Cl*", "covered_by": "CH3CH(CH2)CH3*, 3 in the cell, or 3.0 a nm²", "abbreviations": {"CH3CH(CH2)CH3": "isobutyl, C4H9"}, "face": "RhAl(110)", "about": "Part of a network of reactions for the thermal atomic layer deposition of RhAl on itself. The slab was cut from the crystal at rev-vdW-DF2's lattice (a = 2.990 Å), and is 6.4 Å thick, with its lowest 50% of atoms held and Al and Rh outermost. In rev-vdW-DF2 it had the lowest surface energy of 8 endings of 5 low-index faces that aren't polar, each in its smallest cell, at chemical potentials midway between those of the film's equilibria with its two neighbouring solids. In rev-vdW-DF2's tests of this slab with Cl, CO and an adatom, a finer k-mesh than the energies' moved an energy of adsorption by up to 0.04 eV (2.3%), a wider cell (where the site was the same) by 0.009 eV (0.5%), and more held layers by 0.06 eV (3.7%), where the percentages are of those energies' mean size.", "method": "Plane-wave PAW DFT in our DFT code. rev-vdW-DF2 made the structures and vibrations, from starts that learned potentials proposed, and r²SCAN+rVV10, optB88-vdW and RPBE are single points on those structures. optB88-vdW is close kin to rev-vdW-DF2, so their agreement shows little. RPBE has no dispersion, so it binds large fragments too weakly, to the slab and to each other. A star marks what is adsorbed. Energies are electronic, with no zero-point energy unless they say so. PET-MAD ran with D3 dispersion. The slab is Al32Rh32, with its lowest 32 atoms held, in a cell of 1.01 nm² by 25 Å, with a dipole correction. Its k-mesh is 2×2 shifted for structures and 3×3 for energies, which are extrapolated from a Gaussian smearing of 0.2 eV. Each energy had a search for lower electronic states. rev-vdW-DF2's also tested for a magnet, and the other methods have spin only where it found one. In a bond or a structure the slab's atoms are marked (s) and the layer's (l), and z is from the slab's highest atom under the layer alone. Atoms count as bonded within 1.22 times the sum of their covalent radii plus 0.1 Å, and hollows of different stacking aren't told apart. Wavenumbers are with the slab held still, so by the reduced mass the stretch of a bond to one of its atoms is too low, by up to about half where that atom is much the lighter. The layer is held still too, so the stretch of a heavy atom's bond to one of its light atoms can be several times too low. The layer's copies are spectators, and whatever the equation names is added to them. Every structure has that same count, which stay whole on the slab but are arranged anew, and its energy is taken against the layer alone, as its own search arranged it, which needn't be the lowest way. What is added can squeeze the spectators into the rest of a small cell, which can cost more than on a wide face at this coverage. Only a metal atom that is added, bare or in a complex, may bond to spectators, and not if one of its ligands is their like. Any other bond to one counts as another species, and so as another step. Whether such a layer would form, or last at a process's temperature, isn't tested here. Each reactant and product is at its lowest found, in a cell of its own with the whole layer. But RhCl(CO)2* was sought by landing the free molecule, so a lower form may lie behind a barrier. A path may pass through such a form, and the values still count from the given one.", "the_layer_alone_in_rev-vdW-DF2": {"copies_by_their_bonds": {"C to 1 Rh": 3}}, "search": "The learned potential PET-MAD began 18 scans and 40 guesses with the bonds half made, tried tops in 80 further arrangements of the spectators, and refined the lowest. DFT tried 3 of its lowest paths, and a lower one may exist. Moves between sites, of the spectators too, are taken to be faster than the step.", "known_errors": ["Against 15 barriers of small molecules on Ru, Rh, Ir and NiAl, derived from measurements (three are those of functionals that match molecular beams, one of them RPBE), the mean absolute error was 0.41 eV (46% of the mean size) in rev-vdW-DF2, 0.50 (55%) in r²SCAN+rVV10, 0.35 (39%) in optB88-vdW and 0.16 (18%) in RPBE. On average rev-vdW-DF2 put the 7 from the gas 0.56 eV (77%) too low, the 5 splittings on the surface 0.29 eV (31%) too low and the 3 recombinations 0.28 eV (22%) too high. In rev-vdW-DF2, 29 differences between them of over 0.2 eV (0.87 on average) were 58% off, and 86% had the right sign. So rev-vdW-DF2 missed our pass mark (0.2 eV and 25%, with differences under 50% off and 85% right in sign). RPBE met it. Trends between faces are barely tested. No measured case had a halogen, a precursor or a large ligand, or was on Mo or a silicide.", "In all 26 whole reactions that were checked against tabulated enthalpies (of metal halides, carbonyls and RuO₄), all four methods put the way from the gaseous precursor to the film too far uphill, by a mean 1.6 to 1.9 eV a molecule (47% to 57% of the mean size). Their spread doesn't show this error, and how it's shared among the steps is unknown.", "That check is of clean faces. Among spectators only two values were checked, water's binding among O on Ru and CO's barrier to burning among O on Rh (with 0.44 of a layer, against the measured 0.5), and the mean absolute error was 0.18 eV (20% of the mean size) in rev-vdW-DF2, 0.33 (37%) in r²SCAN+rVV10, 0.18 (21%) in optB88-vdW and 0.27 (30%) in RPBE. These are too few for a pass.", "A lower arrangement may exist. A fragment that is no step's reactant has seldom had such a start.", "Of 161 random states and tops on covered faces, a search twice as long from another seed found one lower by over 0.1 eV for 29 (18%), by 1.12 eV at most, and only a higher one for 25. It found one for 1 of the 2 that had none.", "In 14 random cases with no spin in the narrower cells, VASP's r²SCAN+rVV10 gave the saddles' heights over their two ends within 0.008 eV of this program's on average (1.0% of their mean size), and 0.04 eV at worst."], "outcome": "The top is a saddle that was converged on DFT's forces, with a negative curvature along its mode. DFT relaxations from its two sides gave the structures before and after it. Those could stop at 0.05 eV/Å, so either may be a shelf and no true minimum.", "top_above_the_reactants_eV": {"covered": {"rev-vdW-DF2": 0.11, "r²SCAN+rVV10": 0.24, "optB88-vdW": 0.02, "RPBE": -0.05, "range": "0.29 eV, 276% of their mean size (0.22 eV without RPBE)"}, "clean": {"rev-vdW-DF2": 0.14, "r²SCAN+rVV10": 0.1, "optB88-vdW": 0.14, "RPBE": 0.09}}, "top_above_the_free_molecule_eV": {"covered": {"rev-vdW-DF2": -3.06, "r²SCAN+rVV10": -3.46, "optB88-vdW": -3.13, "RPBE": -0.88, "range": "2.58 eV, 98% of their mean size (0.40 eV without RPBE)", "signs": "agree"}, "clean": {"rev-vdW-DF2": -3.2, "r²SCAN+rVV10": -3.6, "optB88-vdW": -3.15, "RPBE": -1.77}}, "rise_of_the_top_from_the_clean_face_eV": {"rev-vdW-DF2": 0.15, "r²SCAN+rVV10": 0.14, "optB88-vdW": 0.02, "RPBE": 0.89, "range": "0.87 eV, 290% of their mean size (0.13 eV without RPBE)", "signs": "too near zero to tell"}, "entrance": "PET-MAD pressed the molecule through the layer onto the slab and lifted it off in several ways, and DFT relaxed only the highest point of the lowest one or two, with the height of its centre held and springs that keep its bonds from stretching far, which can raise it. A point whose layer then moved by over 0.8 Å is passed over, so the easiest way in may be lower. It lay 6.2 Å from the slab, and at -0.24 eV against the free molecule in rev-vdW-DF2. So no clear barrier over the gas was seen, but the potential may hide one further in. The layer moved by up to 0.7 Å in that relaxation, so a point further in may lie higher.", "rates": {"about": "By transition-state theory, at kT/h over the highest in free energy of the top and the two sides, with no tunnelling, diffusion or count of equivalent paths. Where two fragments meet, a constant is per site, and is to be multiplied by both coverages. The adsorbate's atoms vibrate harmonically on a rigid slab, with imaginary modes and those under 50 cm⁻¹ raised to that, which understates the entropy of what is loosely bound. They leave out the layer's own vibrations and the entropy of its arrangements. The products apart have no energy here, so no rise to them is counted.", "°C": [200, 300, 400], "forward": {"rev-vdW-DF2_zero_point_change_to_the_top_eV": -0.03, "rev-vdW-DF2_prefactor_over_the_top_at_300_°C_per_s": "3.5e+13", "log10_rate_constant_per_s": {"rev-vdW-DF2": [12.6, 12.8, 13.0], "r²SCAN+rVV10": [11.2, 11.7, 12.0], "optB88-vdW": [13.0, 13.1, 13.1], "RPBE": [13.0, 13.1, 13.1], "range": [1.8, 1.4, 1.1], "range_without_RPBE": [1.8, 1.4, 1.1]}}, "from_the_gas": {"about": "Of an ideal gas that is trapped at every collision, and then either leaves or takes this step, on 15 sites a nm². It assumes a free way to where the path begins, which may be a ready hole in the layer, so the real chance may be orders of magnitude lower.", "collisions_per_site_and_s_at_10_Pa": [5800.0, 5300.0, 4900.0], "log10_chance_per_collision_if_the_way_in_is_free": {"rev-vdW-DF2": [0.0, 0.0, 0.0], "r²SCAN+rVV10": [0.0, 0.0, 0.0], "optB88-vdW": [0.0, 0.0, 0.0], "RPBE": [0.0, -0.1, -0.6], "range": [0.0, 0.1, 0.6], "range_without_RPBE": [0.0, 0.0, 0.0]}}}, "in_rev-vdW-DF2": {"apart": {"RhCl(CO)2*": "Rh to 1 Al and 2 Rh; C to 1 Rh (×2); Cl to 1 Al and 1 Rh; Rh to a spectator's H"}, "along_the_path": {"before": {"eV_against_the_top_on_the_structures_mesh": -0.05, "parting_Rh1–Cl6_Å": 2.59, "bonded": "Rh to 2 Al and 1 Rh; C to 1 Rh; Cl to 1 Al and 2 Rh"}, "top": {"eV_against_the_top_on_the_structures_mesh": 0.0, "parting_Rh1–Cl6_Å": 2.99, "bonded": "Rh to 2 Al and 2 Rh; C to 1 Rh; Cl to 1 Rh"}, "after": {"eV_against_the_top_on_the_structures_mesh": -0.08, "parting_Rh1–Cl6_Å": 3.74, "bonded": "Rh to 2 Al and 2 Rh; C to 1 Rh; Cl to 1 Rh"}}, "at_the_top": {"bonds_to_the_slab_Å": {"Rh1–Al(s)": [2.41, 2.49], "Rh1–Rh(s)": [2.73, 3.07], "C4–Rh(s)": [2.1], "Cl6–Rh(s)": [2.46]}, "own_bonds_Å": {"Rh1–C2": 1.91, "C2–O3": 1.15, "Rh1–C4": 1.94, "C4–O5": 1.18}, "bader_charge_e": -1.49, "bader_charges_e": {"Rh1": -0.46, "C2": 0.94, "O3": -1.11, "C4": 0.8, "O5": -1.12, "Cl6": -0.53}, "work_function_eV": {"the_layer_alone": 4.27, "with_it": 4.86}, "wavenumbers_cm-1": "33i 61 89 90 99 117 131 147 204 213 310 349 386 423 444 471 1770 1978", "to_the_nearest_spectators_Å": ["Rh1–H(l) 2.52", "Cl6–H(l) 2.52", "Cl6–H(l) 2.68"], "structure_Å": "Rh1 0.00 0.00 1.84; C2 0.51 -1.00 3.39; O3 0.86 -1.54 4.35; C4 -1.74 0.84 2.05; O5 -2.53 1.04 2.91; Cl6 2.84 0.89 2.15; Al(s) 1.05 1.22 -0.06; Al(s) -0.75 -1.40 0.04; Rh(s) 1.91 -1.32 -0.17; Rh(s) -1.63 1.16 -0.02; Rh(s) 3.62 1.11 -0.17; H(l) 0.43 2.28 2.82; H(l) 4.68 -0.81 1.88; H(l) 4.57 2.92 2.33"}}, "notes": ["The clean face's top is no saddle.", "Where a top lies below the reactants or the products, the barrier is only the rise to the higher of those."], "doubts": ["Some of these results are doubtful; see the notes after them."], "notes_on_the_results": {"doubts": ["In rev-vdW-DF2 2 of 5 starts of RhCl(CO)2* on the clean face didn't stay as they were. The lowest of those became Rh(CO)2* + Cl*, 0.73 eV below the given state, which may be short-lived.", "On PET-MAD 31 of 112 starts of RhCl(CO)2* on the clean face broke up, so it may split as it lands. Its state is only the lowest that stayed whole."]}, "run_times": ["a search for a fragment's layers with the learned potential PET-MAD (168 atoms): 3,981 s on 16 vCPUs (AMD EPYC).", "anneals by molecular dynamics, and relaxations with a learned potential, and not DFT (103 atoms): 115 s on one shared H100.", "relaxations with a learned potential, and not DFT (103 atoms): 2 s on one shared H100.", "rev-vdW-DF2 relaxation of a slab in our DFT code, 4 runs (103 atoms): 120 to 215 s each on 16 vCPUs (AMD EPYC, Intel Xeon).", "rev-vdW-DF2 single point on a slab in our DFT code, with a search for lower electronic states, 3 runs (103 to 109 atoms): 24 to 774 s each on 16 vCPUs (AMD EPYC, Intel Xeon).", "a search for a fragment's poses with the learned potential PET-MAD (70 atoms): 886 s on 16 vCPUs (AMD EPYC).", "a search for a step's saddles with the learned potential PET-MAD, 2 runs (70 to 109 atoms): 892 to 927 s each on 16 vCPUs (AMD EPYC).", "a search for a fragment's poses among spectators with the learned potential PET-MAD (109 atoms): 1,316 s on 16 vCPUs (Intel Xeon).", "rev-vdW-DF2 search for a saddle and its ends in our DFT code, with the learned potential PET-MAD choosing the steps (109 atoms): 811 s on 16 vCPUs (Intel Xeon).", "r²SCAN+rVV10 single point on a slab in our DFT code, with a search for lower electronic states, 2 runs (103 to 109 atoms): 163 to 334 s each on 16 vCPUs (AMD EPYC, Intel Xeon).", "optB88-vdW single point on a slab in our DFT code, with a search for lower electronic states, 2 runs (103 to 109 atoms): 52 to 66 s each on 16 vCPUs (AMD EPYC, Intel Xeon).", "RPBE single point on a slab in our DFT code, with a search for lower electronic states, 2 runs (103 to 109 atoms): 26 to 44 s each on 16 vCPUs (AMD EPYC).", "rev-vdW-DF2 force constants of an adsorbate by finite differences in our DFT code (109 atoms): 633 s on 16 vCPUs (Intel Xeon)."]}